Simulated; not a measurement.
{"series": "A molecule parts over two of the surface's atoms (the etchant: HCl; the proton's relay: none; the earlier steps: 1 × HCl on one cation; the atoms to which its halves are drawn: a cation and P)", "what_changes": "the surface and its site", "about": "These values are gathered from the members' own records, and the series may have further members that aren't given here. A pair of members is compared in the methods that have both. The methods disagree on it if two put it in opposite orders, each by more than any stated margin, and it's otherwise too close to tell if one is within that margin. Signs are counted likewise. A percentage is null where the mean size is within the margin. Agreement between methods doesn't show that they're right.", "quantities": [{"quantity": "the adsorption energy, in eV", "methods_and_checks": ["Plane-wave PAW DFT on slabs in the DFT code, with no zero-point terms. A learned potential proposed the structures, r²SCAN+rVV10 converged them, and any other method is a single point on those. This sort of step hasn't been checked against measurements. Where 17 saddles from the same search were set against experiments, mostly for small molecules on silicon and metals, r²SCAN+rVV10's energy from the gas was off by 0.38 eV on average (70% of their mean size), and too low in 16. RPBE has no dispersion term, so can put a state that dispersion binds, as it does a large adsorbed molecule, far too high. The methods' agreement is therefore also counted without it."], "members": [{"member": "bare GaP(110); Ga and P", "note": "Its own record lists a doubt. Its path starts with one bond already parted, for which no saddle was located. On its path the gas has already split at other atoms by the path's start, at -1.63 eV in r²SCAN+rVV10, and the way on to the named cation is uphill. In its path's product the new halogen also bridges to a second cation, Ga50.", "r²SCAN+rVV10": -0.85, "HSE06-D3(BJ)": -0.84, "rev-vdW-DF2": -0.75, "RPBE": -0.25, "ωB97M-V": -0.69}, {"member": "bare InP(110); In and P", "note": "Its own record lists a doubt. Its path starts with one bond already parted, for which no saddle was located. On its path the gas has already split at other atoms by the path's start, at -1.53 eV in r²SCAN+rVV10, and the way on to the named cation is uphill. In its path's product the new halogen also bridges to a second cation, In50.", "r²SCAN+rVV10": -0.89, "HSE06-D3(BJ)": -0.86, "rev-vdW-DF2": -0.77, "RPBE": -0.33, "ωB97M-V": -0.71}], "agreement": {"margin": 0.03, "all methods but RPBE": {"on_each_member's_sign": {"agree": 2, "disagree": 0}, "on_each_pair's_order": {"agree": 0, "disagree": 0, "too_close_to_tell": 1}}, "all methods": {"on_each_member's_sign": {"agree": 2, "disagree": 0}, "on_each_pair's_order": {"agree": 0, "disagree": 0, "too_close_to_tell": 1}}, "HSE06-D3(BJ) against r²SCAN+rVV10": {"on_each_member's_sign": {"agree": 2, "disagree": 0}, "on_each_pair's_order": {"agree": 0, "disagree": 0, "too_close_to_tell": 1}, "mean_difference": 0.02, "mean_absolute_difference_as_percent_of_the_mean_size": 2.3, "mean_absolute_difference_in_changes_between_members_as_percent_of_their_mean_size": 50.0}, "rev-vdW-DF2 against r²SCAN+rVV10": {"on_each_member's_sign": {"agree": 2, "disagree": 0}, "on_each_pair's_order": {"agree": 0, "disagree": 0, "too_close_to_tell": 1}, "mean_difference": 0.11, "mean_absolute_difference_as_percent_of_the_mean_size": 12.6, "mean_absolute_difference_in_changes_between_members_as_percent_of_their_mean_size": 50.0}, "ωB97M-V against r²SCAN+rVV10": {"on_each_member's_sign": {"agree": 2, "disagree": 0}, "on_each_pair's_order": {"agree": 0, "disagree": 0, "too_close_to_tell": 1}, "mean_difference": 0.17, "mean_absolute_difference_as_percent_of_the_mean_size": 19.5, "mean_absolute_difference_in_changes_between_members_as_percent_of_their_mean_size": 50.0}, "RPBE against r²SCAN+rVV10": {"on_each_member's_sign": {"agree": 2, "disagree": 0}, "on_each_pair's_order": {"agree": 1, "disagree": 0}, "mean_difference": 0.58, "mean_absolute_difference_as_percent_of_the_mean_size": 66.7, "mean_absolute_difference_in_changes_between_members_as_percent_of_their_mean_size": 100.0}}}, {"quantity": "the reaction energy, in eV", "methods_and_checks": ["Plane-wave PAW DFT on slabs in the DFT code, with no zero-point terms. A learned potential proposed the structures, r²SCAN+rVV10 converged them, and any other method is a single point on those. This sort of step hasn't been checked against measurements. Where 17 saddles from the same search were set against experiments, mostly for small molecules on silicon and metals, r²SCAN+rVV10's energy from the gas was off by 0.38 eV on average (70% of their mean size), and too low in 16. RPBE has no dispersion term, so can put a state that dispersion binds, as it does a large adsorbed molecule, far too high. The methods' agreement is therefore also counted without it."], "members": [{"member": "bare GaP(110); Ga and P", "note": "Its own record lists a doubt. On its path the gas has already split at other atoms by the path's start, at -1.63 eV in r²SCAN+rVV10, and the way on to the named cation is uphill. In its path's product the new halogen also bridges to a second cation, Ga50. Its path ends as *GaCl–Cl + H (on 1 P), where Cl63 is shared with Ga50.", "r²SCAN+rVV10": -0.59, "HSE06-D3(BJ)": -0.48, "rev-vdW-DF2": -0.53, "RPBE": -0.2, "ωB97M-V": -0.55}, {"member": "bare InP(110); In and P", "note": "Its own record lists a doubt. On its path the gas has already split at other atoms by the path's start, at -1.53 eV in r²SCAN+rVV10, and the way on to the named cation is uphill. In its path's product the new halogen also bridges to a second cation, In50. Its path ends as *InCl–Cl + H (on 1 P), where Cl63 is shared with In50.", "r²SCAN+rVV10": -0.77, "HSE06-D3(BJ)": -0.63, "rev-vdW-DF2": -0.67, "RPBE": -0.41, "ωB97M-V": -0.71}], "agreement": {"margin": 0.03, "all methods but RPBE": {"on_each_member's_sign": {"agree": 2, "disagree": 0}, "on_each_pair's_order": {"agree": 1, "disagree": 0}}, "all methods": {"on_each_member's_sign": {"agree": 2, "disagree": 0}, "on_each_pair's_order": {"agree": 1, "disagree": 0}}, "HSE06-D3(BJ) against r²SCAN+rVV10": {"on_each_member's_sign": {"agree": 2, "disagree": 0}, "on_each_pair's_order": {"agree": 1, "disagree": 0}, "mean_difference": 0.125, "mean_absolute_difference_as_percent_of_the_mean_size": 18.4, "mean_absolute_difference_in_changes_between_members_as_percent_of_their_mean_size": 16.7}, "rev-vdW-DF2 against r²SCAN+rVV10": {"on_each_member's_sign": {"agree": 2, "disagree": 0}, "on_each_pair's_order": {"agree": 1, "disagree": 0}, "mean_difference": 0.08, "mean_absolute_difference_as_percent_of_the_mean_size": 11.8, "mean_absolute_difference_in_changes_between_members_as_percent_of_their_mean_size": 22.2}, "ωB97M-V against r²SCAN+rVV10": {"on_each_member's_sign": {"agree": 2, "disagree": 0}, "on_each_pair's_order": {"agree": 1, "disagree": 0}, "mean_difference": 0.05, "mean_absolute_difference_as_percent_of_the_mean_size": 7.4, "mean_absolute_difference_in_changes_between_members_as_percent_of_their_mean_size": 11.1}, "RPBE against r²SCAN+rVV10": {"on_each_member's_sign": {"agree": 2, "disagree": 0}, "on_each_pair's_order": {"agree": 1, "disagree": 0}, "mean_difference": 0.375, "mean_absolute_difference_as_percent_of_the_mean_size": 55.1, "mean_absolute_difference_in_changes_between_members_as_percent_of_their_mean_size": 16.7}}}]}